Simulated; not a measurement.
{"formula": "Ni3TeSe", "space_group": "P2_1/m", "property": "Bader charges", "method": {"name": "r²SCAN, with Bader's analysis of the density", "program": "our DFT code", "known_error": "In our tests on over 100 crystals, our DFT code's and VASP's mean charges of an element differed by 0.01 e in the median, and by about 0.3 e at most, in perchlorates, where our DFT code's match a calculation with all the electrons."}, "notes": ["Sites are numbered by element in the order of the structure's list, and are given only where an element's atoms differ by 0.05 e or more.", "A Bader charge is not an oxidation state: in a salt it's usually smaller, and in an alloy it also counts how the atoms share the space.", "Our own script averages the atoms' charges, and gives any maximum of the density on a bond between two like atoms of a non-metal or metalloid to those atoms.", "Electrons between the atoms, as in an electride, count as an atom's unless the density has a maximum there.", "The values leave out spin–orbit coupling.", "The remaining notes are on the crystal's structure and ground state.", "r²SCAN can give a metal moments that are too large, or that the real one lacks, and can choose the wrong order."], "values": {"mean_charges_e": {"Ni": 0.18, "Te": -0.06, "Se": -0.49}, "charges_of_unlike_sites_e": {"Ni1": 0.2, "Ni2": 0.23, "Ni3": 0.12}, "mean_basin_volumes_Å3": {"Ni": 11.6, "Te": 25.1, "Se": 19.9}}, "structure": {"cell": {"a": 5.923, "b": 3.663, "c": 7.354, "beta": 90.49}, "sites": [["Ni", "2e", 0.0147, 0.25, 0.3797], ["Ni", "2e", 0.3134, 0.25, 0.6343], ["Ni", "2e", 0.9839, 0.25, 0.8657], ["Te", "2e", 0.7109, 0.25, 0.1207], ["Se", "2e", 0.7203, 0.25, 0.6157]], "relaxed_in": "r²SCAN", "starting_structure": "a calculated one, made by putting other elements into a structure from the Materials Project or the Crystallography Open Database and relaxing it with the learned potential PET-OMat"}, "ground_state": {"method": "r²SCAN", "program": "our DFT code", "energy_above_hull_meV_per_atom": 61, "magnetic_order": "antiferromagnetic"}, "run_times": {"this_property": ["Our DFT code, r²SCAN single point with Bader charges (20 atoms, 270 k-points, spin-polarised): 98 s on 16 vCPUs (AMD EPYC)."]}}